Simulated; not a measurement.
{"formula": "Zr2Ni2Rh4B", "space_group": "I4/mmm", "property": "electric field gradients and quadrupole couplings", "method": {"name": "r²SCAN", "program": "our DFT code", "known_error": "In our tests on 74 crystals, none a known magnet or with a U, 83 quadrupole couplings lay typically 10% from the measured ones, but small ones can be far off, and in four salts with nearly degenerate d orbitals Fe's Mössbauer splittings were mostly 1.6 to 3 times too large."}, "notes": ["The gradients are for atoms at rest. Vzz is the tensor's principal value of largest size. A coupling is the size of eQVzz/h, for the isotope's tabulated quadrupole moment Q (Stone, IAEA, INDC(NDS)-0833, 2021).", "The gradient at Ni is less sure than the known error says. In our repeats of gradients over 0.3 × 10²¹ V/m² that passed our other checks, our DFT code's and VASP's sizes differed by over a quarter at 17 of 48 sites of Ni and 12 of 44 of Ir, against 4% of all others.", "The gradients are those of the magnetic state, whose order, uneven filling of the orbitals or slight distortion can give a site a gradient or an asymmetry that the structure's symmetry forbids. Where it makes a site's atoms differ, the largest is given. An NQR line leaves out the hyperfine field of that order, which would split it."], "caution": "Some of these results are doubtful; see the notes after them.", "values": {"sites": {"Zr": {"Vzz_1e21_V_per_m2": -1.37, "asymmetry": 0.0, "isotope": "91Zr", "quadrupole_coupling_size_MHz": 5.81, "highest_NQR_line_MHz": 1.74}, "Ni": {"Vzz_1e21_V_per_m2": 0.59, "asymmetry": 0.0, "isotope": "61Ni", "quadrupole_coupling_size_MHz": 2.3, "highest_NQR_line_MHz": 1.15}, "Rh": {"Vzz_1e21_V_per_m2": -5.28, "asymmetry": 0.5}, "B": {"Vzz_1e21_V_per_m2": 0.21, "asymmetry": 0.0, "Vzz_axis": "along c (towards a neighbouring Ni)", "isotope": "11B", "quadrupole_coupling_size_MHz": 0.209, "highest_NQR_line_MHz": 0.104}}}, "structure": {"cell": {"a": 5.66, "c": 7.646}, "sites": [["Zr", "4d", 0, 0.5, 0.25], ["Ni", "4e", 0, 0, 0.2578], ["Rh", "8h", 0.257, 0.257, 0], ["B", "2a", 0, 0, 0]], "relaxed_in": "r²SCAN", "starting_structure": "a calculated one from the Alexandria database"}, "ground_state": {"method": "r²SCAN", "program": "our DFT code", "energy_above_hull_meV_per_atom": 0, "magnetic_order": "ferromagnetic", "kind_of_order_is_decided_in_this_method": false}, "notes_on_the_results": {"notes": ["By Löwdin's projections, B's p orbital along the axis of Vzz holds 0.89 electrons, and the two across it 0.90 each on average. These counts move charge from anions to cations, so they compare only between sites with like neighbours, and to about 0.03 electron. In our tests an imbalance of under 0.2 electron followed the gradient poorly.", "At Zr, Ni and Rh, a coarser mesh of k-points may change the gradient by up to a quarter, or by 0.04 × 10²¹ V/m² where it is small.", "The remaining notes are on the crystal's structure and ground state.", "The magnetic order is undecided, since the lowest states are too close to rank with confidence. DFT often gives a metal weak moments that the real one lacks, so this one's may not be real."]}, "run_times": {"this_property": ["Our DFT code, r²SCAN single point with electric field gradients, 2 runs (9 atoms, spin-polarised): 33 s (1,536 k-points) and 68 s (15×15×15 k-mesh) on 16 vCPUs (AMD EPYC).", "Our DFT code, r²SCAN single point (9 atoms, 9×9×9 k-mesh, spin-polarised): 67 s on 4 vCPUs (AMD EPYC).", "Together these used 31 vCPU-minutes."]}}